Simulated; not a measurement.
{"formula": "KAgBe2F6", "space_group": "C2/c", "property": "relaxed structure and formation energy", "method": {"name": "r²SCAN", "program": "dft", "known_error": "On oxides and halides in our tests, it missed measured formation enthalpies by 0.07 eV per atom and volumes by 1% on average. Its competing phases and elements may have used any of our builds. Put on one zero, their energies agreed within 0.13 meV per atom in nine of ten, but about one magnetic run in fifty ended in another state."}, "notes": ["A learned potential took the relaxation's first steps, and DFT finished it. No distortion of lower symmetry was looked for, except any that an order of spins or orbitals brings, so the crystal may be unstable against one.", "The hull is built from a list of measured and predicted phases of these elements, in the same method. Most of those were relaxed by a learned potential and then loosely by DFT, which in a few left the potential's cell as it was.", "In our tests the cohesive energies of 22 transition metals missed by 0.4 eV per atom on average, and a compound carries its elements' errors in proportion.", "A label such as F1 counts that element's sites, in the structure's order.", "The formation energy is relative to bcc K, fcc Ag, hcp Be and F₂ molecules.", "Our list of phases has no other structure of this formula, so none was compared.", "r²SCAN puts Cu's and Ag's filled d levels too high, so such a compound's gap is typically 1 to 2 eV too narrow, and can close."], "values": {"formation_energy_eV_per_atom": -2.973, "energy_above_hull_meV_per_atom": 7, "cohesive_energy_eV_per_atom": 4.63, "band_gap_eV": 3.55, "gap_is_direct": false, "least_direct_gap_eV": 3.71, "density_g_per_cm3": 3.6, "volume_Å3_per_atom": 12.85, "magnetic_order": "none", "dimensions_of_bonding": 3, "is_polar": false, "nearest_neighbours_Å": {"Be–F": 1.51, "Ag–F": 2.41, "K–F": 2.65}, "neighbours": {"K": "10 F at 2.65 to 2.93 Å", "Ag": "8 F (4 at 2.41 to 2.43 and 4 at 2.72 to 2.94 Å) and 2 Ag at 3.15 Å [distorted AgF₈ cube]", "Be": "4 F (2 at 1.51 and 2 at 1.60 Å) [BeF₄ tetrahedron, angles 101 to 116°]", "F1": "1 Be at 1.51 Å, 2 Ag at 2.41 and 2.72 Å and 1 K at 2.65 Å", "F2": "1 Be at 1.51 Å, 1 Ag at 2.43 Å and 2 K at 2.81 and 2.93 Å", "F3": "2 Be at 1.60 Å (143° apart) and 2 K at 2.79 and 2.83 Å"}, "shortest_distances_of_other_pairs_Å": {"Be–Be": 3.03, "K–Ag": 3.35, "K–Be": 3.42, "Ag–Be": 3.45}, "lowest_mixture_of_other_formulas": [{"formula": "KBe2F5", "space_group": "C2", "share_of_atoms": 0.4, "formation_energy_eV_per_atom": -3.43, "structure_is_by_analogy": true}, {"formula": "Ag2BeF4", "space_group": "Pnma", "share_of_atoms": 0.35, "formation_energy_eV_per_atom": -2.177, "structure_is_by_analogy": true}, {"formula": "KBeF3", "space_group": "P2_12_12_1", "share_of_atoms": 0.25, "formation_energy_eV_per_atom": -3.383, "structure_is_from": "the Materials Project"}], "energy_above_that_mixture_meV_per_atom": 7}, "structure": {"cell": {"a": 10.161, "b": 10.258, "c": 4.935, "beta": 91.88}, "sites": [["K", "4e", 0, 0.1842, 0.25], ["Ag", "4e", 0, 0.5954, 0.25], ["Be", "8f", 0.2145, 0.086, 0.7581], ["F", "8f", 0.1368, 0.4042, 0.2334], ["F", "8f", 0.141, 0.2136, 0.745], ["F", "8f", 0.1649, 0.0033, 0.0093]], "relaxed_in": "r²SCAN", "before_relaxation": {"source": "a calculated one from the Alexandria database", "space_group": "C2/c", "cell": {"a": 10.4, "b": 10.393, "c": 5.07, "beta": 94.46}, "sites": [["K", "4e", 0, 0.1845, 0.25], ["Ag", "4e", 0, 0.5963, 0.25], ["Be", "8f", 0.2147, 0.0847, 0.7646], ["F", "8f", 0.138, 0.405, 0.2146], ["F", "8f", 0.1412, 0.2109, 0.7338], ["F", "8f", 0.1666, 0.0078, 0.0171]]}}, "notes_on_the_results": {"notes": ["Through its 8 F, Ag shares faces with 2 Ag, edges with 2 Ag, and corners with 8 Be. Through its 4 F, Be shares corners with 4 Ag and 2 Be (Be–F–Be 143°). That count leaves out K.", "No moments survive from a start with parallel spins.", "The band gap is indirect, from the zone-boundary point k = (0, 1, 0) to Γ. The least direct gap lies at Γ. Here k is in the reciprocal axes of the conventional cell."]}, "run_times": {"relaxation_and_ground_state": ["The learned potential PET-MAD, first guess at the structure, which DFT may not use (20 atoms): 17 s on 4 vCPUs (Intel Xeon).", "r²SCAN single point (20 atoms, 40 k-points, spin-polarised): 21 s on 4 vCPUs (Intel Xeon).", "r²SCAN relaxation, 3 runs (20 atoms): from 7 s (40 k-points, 4 steps) to 12 s (144 k-points, 2 steps) on 16 vCPUs (Intel Xeon), summing to 28 s.", "r²SCAN single point with band energies (20 atoms, 40 k-points, bands at 64 k-points): 12 s on 16 vCPUs (Intel Xeon).", "r²SCAN single point with band energies (20 atoms, 40 k-points, bands at 10 k-points): 11 s on 4 vCPUs (Intel Xeon).", "Together these used 14 vCPU-minutes."]}}